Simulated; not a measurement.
{"formula": "NdCrOSe2", "space_group": "C2/m", "property": "lattice thermal conductivity", "of": {"temperature_K": 300}, "method": {"name": "the phonons' Boltzmann equation with three-phonon, four-phonon and isotope scattering but none by electrons or spins, and wave-like tunnelling between branches, on forces from r²SCAN", "program": "Our DFT code, phono3py 4.13 and FourPhonon 1.3, with our own scripts for the force constants", "known_error": "In our test of r²SCAN near 300 K on 44 crystals that are bonded in three dimensions, it lay typically 13% above single crystals' measured values and 50% above polycrystals', and one in ten was off by a factor of 2. None of those was a metal or a magnet, or held hydrogen."}, "notes": ["The crystal is taken as perfectly ordered, and any mixing of its elements on one kind of site, as in a solid solution, would usually lower the conductivity, and greatly if their masses differ widely.", "The conductivity is a mean over directions, for the perfect lattice as it is at 0 K, whether or not that survives to this temperature.", "The force constants were fitted to the forces in 70 randomly displaced supercells, without the long-range forces of Born charges, which need a gap.", "The forces are those of the antiferromagnetic state that was calculated, at 0 K. Heat that the spins carry is left out, and so is their scattering of phonons. That scattering would lower the lattice's part, above all where the spins are disordered.", "In r²SCAN the crystal has no gap, or one of under 0.1 eV. Heat that electrons carry, which is most of a good metal's, is left out, and so is their scattering of phonons. In our test, InAs, InSb and black phosphorus, whose calculated gaps are under 0.1 eV, came within 13% of their measured conductivities. Cu, TiC and θ-TaN came within 15% of the lattice's part in published calculations that have that scattering, but W was 4 times as high. Al was about 2 to 3.5 times as high as published even without it. TiN, HfN, TaC and NbC, which were checked for their high values, were 4 to 9 times as high as published lattice parts.", "The strongest bonds set the cubic forces' share, which says little of a loosely held atom.", "The carriers' medians are weighted by the heat that each mode carries, and that of the free path needn't be the product of the other two. These medians follow whichever modes still carry the heat, so more scattering can raise them.", "Branches are counted from the lowest at each wavevector.", "The phonons' mesh has 910 wavevectors, and a listed mode's share of the heat is that of all its equivalent wavevectors together. The modes nearest Γ also stand for the longer waves that the mesh misses, so their shares, and those of the lowest frequencies, depend on the mesh.", "Tunnelling between branches is in the conductivity, and is left out of the shares of the heat and of the medians.", "The grains' walls are taken to scatter every phonon. The values by axis within one grain include tunnelling.", "The 4f levels of Nd, which scatter phonons and hold heat in a real crystal, are left out.", "An element's sites are numbered in the order in which the structure lists them.", "The heat capacity and the diffusivity too are the vibrations' alone.", "The supercells' electrons are smeared by 0.2 eV, which weakens any anomaly that comes from the Fermi surface.", "Wavevectors q are in the reciprocal axes of the conventional cell.", "Our tests of these vibrations against measurement had no crystal with a partly filled 4f shell in the core.", "The remaining notes are on the crystal's structure and ground state.", "Nd is calculated as trivalent, with its 4f electrons held in the core, so their moment and levels are left out. Its PAW file is pslibrary's, regenerated with an added f projector that was set by agreement with VASP.", "r²SCAN can give a metal moments that are too large, or that the real one lacks, and can choose the wrong order."], "caution": "The crystal's structure or ground state is in some doubt; see the notes after the results.", "values": {"conductivity_W_per_m_K": 6.5, "conductivity_by_axis_W_per_m_K": {"a": 5.8, "b": 8.6, "c": 5.1}, "isotopically_pure_conductivity_W_per_m_K": 6.9, "conductivity_in_100_nm_grains_W_per_m_K": 4.6, "conductivity_by_axis_within_one_100_nm_grain_W_per_m_K": {"a": 3.9, "b": 6.4, "c": 3.4}, "frequency_below_which_heat_is_carried_in_100_nm_grains_cm-1": {"50%": 83, "90%": 162}, "percent_of_heat_by_the_lowest_three_branches_in_100_nm_grains": 53, "lattice_thermal_diffusivity_mm2_per_s": 3.2, "isochoric_heat_capacity_MJ_per_m3_K": 2.01, "heat_carriers": {"median_free_path_nm": 29, "median_speed_km_per_s": 2.3, "median_lifetime_ps": 12, "percent_of_heat_capacity_that_carries_half_the_heat": 2.3}, "frequency_below_which_heat_is_carried_cm-1": {"50%": 68, "90%": 146}, "percent_of_heat_by_frequency_cm-1": {"0 to 20": 4, "20 to 40": 20, "40 to 60": 19, "60 to 80": 17, "80 to 100": 12, "100 to 120": 10, "120 to 140": 6, "140 to 160": 4, "160 to 180": 3, "over 180": 5}, "percent_of_heat_by_branch": {"1": 20, "2": 21, "3": 22, "4": 6, "5": 5, "6": 4, "7 to 30": 21}, "modes_that_carry_the_most_heat": [{"branch": 3, "at": "q = (0, 1/13, 0)", "equivalent_wavevectors": 2, "frequency_cm-1": 34, "speed_km_per_s": 5.0, "lifetime_ps": 56, "percent_of_heat": 2.2}, {"branch": 3, "at": "q = (0, 0, 1/7)", "equivalent_wavevectors": 2, "frequency_cm-1": 30, "speed_km_per_s": 5.1, "lifetime_ps": 54, "percent_of_heat": 1.9}, {"branch": 3, "at": "q = (1/5, 0, 0)", "equivalent_wavevectors": 2, "frequency_cm-1": 28, "speed_km_per_s": 4.9, "lifetime_ps": 54, "percent_of_heat": 1.7}, {"branch": 3, "at": "q = (1/5, 1/13, 0)", "equivalent_wavevectors": 4, "frequency_cm-1": 45, "speed_km_per_s": 4.9, "lifetime_ps": 22, "percent_of_heat": 1.4}, {"branch": 3, "at": "q = (0, 1/13, 1/7)", "equivalent_wavevectors": 4, "frequency_cm-1": 45, "speed_km_per_s": 4.8, "lifetime_ps": 22, "percent_of_heat": 1.3}, {"branch": 2, "at": "q = (0, 1/13, 1/7)", "equivalent_wavevectors": 4, "frequency_cm-1": 26, "speed_km_per_s": 2.9, "lifetime_ps": 50, "percent_of_heat": 1.1}, {"branch": 3, "at": "q = (1/5, 1/13, −1/7)", "equivalent_wavevectors": 4, "frequency_cm-1": 52, "speed_km_per_s": 4.7, "lifetime_ps": 22, "percent_of_heat": 1.1}, {"branch": 1, "at": "q = (1/5, 0, 0)", "equivalent_wavevectors": 2, "frequency_cm-1": 15, "speed_km_per_s": 2.6, "lifetime_ps": 120, "percent_of_heat": 1.0}], "heat_capacity_weighted_anharmonic_linewidth_percent_of_frequency": 0.84, "cubic_forces_at_classical_thermal_displacements_percent_of_harmonic": 16, "four_phonon_percent_of_heat_carrying_phonons_scattering": 6, "tunnelling_percent_of_conductivity": 2}, "structure": {"cell": {"a": 11.726, "b": 3.841, "c": 8.253, "beta": 90.38}, "sites": [["Nd", "4i", 0.2291, 0, 0.3052], ["Cr", "2a", 0, 0, 0], ["Cr", "2d", 0, 0.5, 0.5], ["O", "4i", 0.3354, 0, 0.5574], ["Se", "4i", 0.0469, 0, 0.699], ["Se", "4i", 0.3597, 0, 0.9707]], "relaxed_in": "r²SCAN", "starting_structure": "a calculated one from the Open Quantum Materials Database"}, "ground_state": {"method": "r²SCAN", "program": "our DFT code", "energy_above_hull_meV_per_atom": 0, "magnetic_order_without_4f_moments": "antiferromagnetic", "kind_of_order_is_decided_in_this_method": false}, "notes_on_the_results": {"notes": ["The conductivity would be 7% higher without four-phonon scattering, and 2% lower in the relaxation-time approximation.", "Our own correction for the longest sound waves, which phono3py's mesh samples poorly, gives 9% of the conductivity.", "By the fitted force constants, the lowest optical mode at Γ is 92 cm⁻¹, moving the atoms mostly along b, with 48% of its kinetic energy on Se (48% on Se2), 28% on Nd and 22% on Cr (19% on Cr1); and the lowest mode of the waves that double the cell, at q = (0, 0, 1/2), is 46 cm⁻¹, moving the atoms mostly along a, with 55% of its kinetic energy on Nd, 28% on Se (28% on Se1) and 10% on Cr (10% on Cr2). A mode can be low because its atoms are heavy, so these shares needn't show which atom is held most loosely.", "A separate calculation of its harmonic spectrum, by frozen waves, found no imaginary mode at its own wavevectors.", "The remaining notes are on the crystal's structure and ground state.", "The magnetic order is undecided, since the lowest states are too close to rank with confidence.", "The ground state's bands, in r²SCAN, touch or overlap only slightly, and that functional can close a real gap."]}, "run_times": {"this_property": ["Drawing of randomly displaced supercells: 2 s on 4 vCPUs (AMD EPYC).", "Our DFT code, r²SCAN single point, 74 runs (spin-polarised): from 72 s (60 atoms, 18 k-points) to 7.3 min (100 atoms, 30 k-points) on 16 vCPUs (AMD EPYC), summing to 3.5 h.", "phono3py and FourPhonon, phonon Boltzmann transport with three-phonon scattering and randomly sampled four-phonon processes, after a fit of force constants to given forces (10 atoms, 910 three-phonon q-points): 7.6 min on 16 vCPUs (AMD EPYC).", "Together these used 57 vCPU-hours."]}}